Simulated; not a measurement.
{"formula": "CeRhIn5", "space_group": "P4/mmm", "property": "relaxed structure and ground state", "method": {"name": "LAK", "program": "VASP 6.6.1", "in_general": "The crystal is relaxed with density functional theory in VASP, a plane-wave PAW code, using LAK, a meta-GGA functional, with spin. DFT starts from a learned potential's guess (PET-MAD or PET-OMat) where that lies near the starting structure, and from the starting structure too where the guess goes far. A few collinear magnetic orders are tried wherever a moment survives, and the relaxation keeps the starting symmetry unless such an order lowers it. All this is at 0 K, for perfectly ordered crystals, without zero-point energy, spin–orbit coupling, a Hubbard U or long-range dispersion forces. VASP gives the energies, forces and stresses, and our own optimiser moves the atoms and the cell, with the stress corrected for the finite cutoff."}, "notes": ["Ce's 4f electrons are in the valence. Functionals often place such levels poorly, and we haven't tested LAK on them."], "values": {"volume_Å3_per_atom": 25.32, "density_g_per_cm3": 7.66, "formation_energy_eV_per_atom": -0.571, "band_gap_eV": 0.0, "magnetic_order": "antiferromagnetic", "net_spin_moment_μB_per_formula_unit": 0.0, "largest_atomic_spin_moment_μB": 1.03}, "structure": {"cell": {"a": 4.797, "c": 7.702}, "sites": [["Ce", "1a", 0, 0, 0], ["Rh", "1b", 0, 0, 0.5], ["In", "1c", 0.5, 0.5, 0], ["In", "4i", 0, 0.5, 0.3057]], "relaxed_in": "LAK", "starting_structure": "a calculated one from the Materials Project", "before_relaxation": {"space_group": "P4/mmm", "cell": {"a": 4.696, "c": 7.536}, "sites": [["Ce", "1a", 0, 0, 0], ["Rh", "1b", 0, 0, 0.5], ["In", "1c", 0.5, 0.5, 0], ["In", "4i", 0, 0.5, 0.3048]]}}, "notes_on_the_results": {"notes": ["Relaxed CeRhIn₅: space group P4/mmm, 7 atoms in the primitive cell, 25.32 Å³ per atom, 7.66 g/cm³", "Neighbours: Ce has 12 In (8 at 3.36 and 4 at 3.39 Å). Rh has 8 In at 2.83 Å [cube]. In1 has 8 In at 3.36 Å and 4 Ce at 3.39 Å [cuboctahedron]. In2 has 2 Rh at 2.83 Å, 7 In (1 at 2.99, 2 at 3.36 and 4 at 3.39 Å) and 2 Ce at 3.36 Å. The shortest Ce–Rh distance is 3.85 Å.", "Formation energy: −0.571 eV per atom, from fcc Ce (space group Fm-3m, antiferromagnetic in LAK), fcc Rh (space group Fm-3m) and tetragonal In (space group I4/mmm).", "Magnetism: antiferromagnetic, with no net moment. Spins are opposed in all of the Ce–Ce pairs at 4.80 Å and in none at 6.78 Å. The spins form alternating (111) layers, 3.1 Å apart. The moments within atomic spheres, whose radii are about 0.4 of each atom's shortest bond and so grow with it, are Ce ±1.03 μB.", "This is the lowest state found from eight collinear starts. On the structure relaxed from parallel spins, rougher runs with fewer k-points give the states these energies in meV per Ce, by the share of Ce–Ce pairs that are opposed: parallel, 0; none at 4.80 Å and all at 7.71 Å, +0.9; half at 4.80 Å and all at 7.71 Å, +2.1; half at 4.80 Å and none at 7.71 Å, +4.6; this order (all at 4.80 Å and all at 7.71 Å), +5.2. With each relaxed and with the full k-points, this state lies 8.6 meV per Ce below parallel spins. The list leaves out further states, from +4.9 up.", "Band gap (LAK): none, so it is a metal. The density of states at the Fermi level, averaged over about 0.1 eV, is 0.39 per eV per atom."]}, "run_times": {"this_calculation": ["VASP, LAK single point, 7 runs (light settings): from 4.6 min (7 atoms, 36 k-points, spin-polarised) to 37 min (14 atoms, 64 k-points, spin-polarised) on 4 vCPUs, summing to 2.5 h.", "VASP, LAK single point, 7 runs (spin-polarised): from 7.4 min (7 atoms, 294 k-points) to 46 min (14 atoms, 256 k-points) on 16 vCPUs, summing to 3.1 h.", "VASP, LAK single point (28 atoms, 128 k-points, spin-polarised): 2.0 h on 32 vCPUs (AMD EPYC).", "The learned potential PET-OMat, finite-difference Hessian to precondition DFT's relaxation, 2 runs: 12 s (7 atoms) and 13 s (14 atoms) on 4 vCPUs (AMD EPYC).", "VASP, LAK relaxation, 2 runs (spin-polarised): 12 min (7 atoms, 128 k-points, 5 steps) and 18 min (14 atoms, 75 k-points, 3 steps) on 16 vCPUs.", "VASP, LAK single point with band energies (14 atoms, 256 k-points, bands at 61 k-points, spin-polarised): 2.2 h on 16 vCPUs (AMD EPYC).", "Together these used 167 vCPU-hours."]}}